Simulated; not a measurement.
{"formula": "UAsP", "space_group": "P4/nmm", "property": "surface energy and work function", "of": {"face": "(1 0 0)", "termination": "UAsP, with UAsP at 1.95 Å beneath it as cut"}, "method": {"name": "r²SCAN on a slab", "program": "dft", "known_error": "In our r²SCAN tests on four faces of Fe and Ni, work functions were 0.25 to 1.0 eV too low, and Fe's mean surface energy matched measurement; other magnets' are untested."}, "notes": ["The slab was started in the crystal's magnetic order, and no other was tried at the face.", "Its f electrons can settle in other orbitals than the crystal's, which isn't checked directly. In our tests that moved a metal's surface energy by about 0.1 J/m², and made an oxide's far too high.", "The surface stress is rough: in our test on one face of a metal, it went from 0.8 to 1.9 N/m with the mesh and the thickness.", "The moments are sizes, for each element's outermost atoms, however deep those lie. Each is within a sphere whose radius is about 0.4 of its atom's shortest bond, so a change in that bond at the face changes the value by that alone.", "The cut breaks 12.7 U–P (2.81 Å), 6.4 As–As (2.83 Å) and 6.4 U–As (3.13 Å) bonds per nm², for the two new faces together.", "The slab is bare and stoichiometric. A learned potential (PET-OMat) chose its cut and starting positions, from which r²SCAN relaxed it. A reconstruction may have been missed, and no other thickness was tried.", "The values leave out spin–orbit coupling.", "The remaining notes are on the crystal's structure and ground state.", "A partly filled 5f shell has several states in r²SCAN, and a calculation can end in one that is up to 0.1 eV per atom above the lowest, with another gap and another ranking of the magnetic orders. In our tests, r²SCAN's volumes for metals with moments on uranium ran from 4% too small to 7% too large.", "DFT can miss strong correlation in the 5f bands of uranium, so the real states at the Fermi level may be quite different.", "r²SCAN can give a metal moments that are too large, or that the real one lacks, and can choose the wrong order."], "caution": "Some of these results are doubtful; see the notes after them.", "structure": {"origin_choice": 2, "cell": {"a": 3.899, "c": 8.147}, "sites": [["U", "2c", 0.25, 0.25, 0.293], ["As", "2a", 0.75, 0.25, 0], ["P", "2c", 0.25, 0.25, 0.6381]], "relaxed_in": "r²SCAN", "starting_structure": "a calculated one from the Materials Project", "slab": {"atoms": 24, "thickness_A": 15.8, "surface_cell": {"a": 3.85, "b": 8.15, "gamma": 90.0}}}, "values": {"surface_energy_J_per_m2": 1.39, "work_function_eV": 4.04, "tensile_surface_stress_averaged_over_directions_N_per_m": 0.5, "outer_atoms_move_out_from_slab_middle_A": {"As": -0.02, "P": -0.03, "U": -0.24}, "moment_within_spheres_of_topmost_atoms_μB": {"U": 1.9}, "their_moment_within_spheres_in_the_crystal_μB": {"U": 1.8}}, "ground_state": {"method": "r²SCAN", "program": "dft", "energy_above_hull_meV_per_atom": 0, "magnetic_order": "antiferromagnetic"}, "notes_on_the_results": {"notes": ["Those differ slightly, which adds to the error of any difference between the runs, and can by itself fail a check.", "Another cut of this face gives 1.41 J/m².", "The remaining notes are on the crystal's structure and ground state.", "The ground state's moments on uranium are the spins alone, without the orbital moments that spin–orbit coupling brings. The real moments on uranium, and their order, may be quite different, and in many such metals they vanish.", "In its magnetic order, a distortion strains the crystal by up to 1.2% and shifts atoms by up to 0.06 Å, which is averaged out in the structure that is given.", "Spin–orbit coupling takes the ground state's density of states at the Fermi level from 0.38 to 0.47 per eV per atom."]}, "run_times": {"this_property": ["The learned potential PET-OMat, first guess at the structure, which DFT may not use (12 atoms): 10 s on 4 vCPUs (Intel Xeon).", "The learned potential PET-OMat, screening and relaxations of candidate slabs, 3 runs (at most 96 atoms): from 31 s (1 face) to 2.8 min (13 faces) on 16 vCPUs, summing to 4.4 min.", "r²SCAN relaxation in a fixed cell, 4 runs (spin-polarised, cell with vacuum): from 99 s (24 atoms, 50 k-points, 5 steps) to 6.3 min (36 atoms, 20 k-points, 9 steps) on 16 vCPUs (Intel Xeon), summing to 12 min.", "r²SCAN single point, 7 runs (spin-polarised): from 60 s (12 atoms, 840 k-points) to 7.8 min (36 atoms, 42 k-points, cell with vacuum) on 16 vCPUs (Intel Xeon), summing to 20 min.", "r²SCAN relaxation in a fixed cell (24 atoms, 50 k-points, spin-polarised, cell with vacuum, 7 steps): 39 min on 16 vCPUs (Intel Xeon).", "r²SCAN single point (24 atoms, 105 k-points, spin-polarised, cell with vacuum): 7.0 min on 32 vCPUs (AMD EPYC).", "Together these used 24 vCPU-hours.", "These runs were for 5 cuts of its faces together."]}}